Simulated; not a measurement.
{"formula": "La2MgAu4Sn3", "space_group": "P-4m2", "property": "Mössbauer parameters", "of": {"nucleus": "197Au"}, "method": {"name": "r²SCAN", "program": "dft", "known_error": "Those of linear gold(I) were 11 to 38% too small, and those of square-planar gold(III) up to 1.9 mm/s off, most of all where the measured one is near zero."}, "notes": ["Spin–orbit coupling is left out, which can move the gradients at and beside Au and Sn. In our tests it moved some heavy elements' by next to nothing, and Bi's in Bi₂Se₃ by over half.", "The line was fitted to shifts from −1.47 to +2.45 mm/s, so one outside that range may be further off."], "caution": "Some of these results are doubtful; see the notes after them.", "structure": {"cell": {"a": 4.585, "c": 11.362}, "sites": [["La", "2g", 0, 0.5, 0.2649], ["Mg", "1a", 0, 0, 0], ["Au", "1c", 0.5, 0.5, 0.5], ["Au", "1d", 0, 0, 0.5], ["Au", "2g", 0, 0.5, 0.8681], ["Sn", "1b", 0.5, 0.5, 0], ["Sn", "2g", 0, 0.5, 0.6353]], "relaxed_in": "r²SCAN", "starting_structure": "a calculated one from the Alexandria database"}, "values": {"sites": {"Au1": {"isomer_shift_mm_per_s": null, "quadrupole_splitting_mm_per_s": -1.63, "Vzz_1e21_V_per_m2": -15.3, "asymmetry": 0, "Vzz_axis": "along c"}, "Au2": {"isomer_shift_mm_per_s": null, "quadrupole_splitting_mm_per_s": -1.29, "Vzz_1e21_V_per_m2": -12.2, "asymmetry": 0, "Vzz_axis": "along c"}, "Au3": {"isomer_shift_mm_per_s": null, "quadrupole_splitting_mm_per_s": 1.0, "Vzz_1e21_V_per_m2": 9.02, "asymmetry": 0.51, "Vzz_axis": "at right angles to c"}}}, "ground_state": {"method": "r²SCAN", "program": "dft", "energy_above_hull_meV_per_atom": 15, "magnetic_order": "none"}, "notes_on_the_results": {"notes": ["The parameters are for atoms at rest. Velocities are for the γ ray of 77.3 keV. The splitting has the sign of eQVzz, for the ground level's tabulated quadrupole moment Q of +547 mb (Stone, IAEA, INDC(NDS)-0833, 2021). A site's number counts its element's sites in the structure's order.", "At Au1 the isomer shift comes out as +2.35 mm/s.", "At Au2 the isomer shift comes out as +2.35 mm/s.", "At Au3 the isomer shift comes out as +4.02 mm/s.", "At Au3, a coarser mesh of k-points changes the quadrupole splitting by 0.06 mm/s.", "By Löwdin's projections in the DFT code, Au1's d orbitals hold 9.65 electrons, and dxy + dx²−y² − (dxz + dyz)/2 − dz² is +0.04, with z along the axis of Vzz; Au2's d orbitals hold 9.65 electrons, and dxy + dx²−y² − (dxz + dyz)/2 − dz² is +0.03, with z along the axis of Vzz; Au3's d orbitals hold 9.66 electrons, and dxy + dx²−y² − (dxz + dyz)/2 − dz² is −0.04, with z along the axis of Vzz. These counts move charge from anions to cations, so they compare only between sites with like neighbours, and to about 0.03 electron. A positive imbalance makes Vzz more positive, but uneven p orbitals, which aren't counted, often outweigh it.", "The isomer shift is against a source in Pt, from the density at the nucleus by a straight line that is fitted to the measured shifts of 12 sites. It misses those by nearly a fifth of their range, so the shift isn't given as a value."]}, "run_times": {"this_property": ["r²SCAN single point with electric field gradients (10 atoms, 1,620 k-points): 4.8 min on 4 vCPUs (Intel Xeon).", "r²SCAN single point with electric field gradients on a coarser k-mesh as a check (10 atoms, 768 k-points): 59 s on 4 vCPUs (Intel Xeon).", "r²SCAN single point (10 atoms, 384 k-points): 46 s on 4 vCPUs (AMD EPYC).", "Together these used 26 vCPU-minutes."]}}